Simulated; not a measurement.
{"material": "R-3m Pt₂Te₃(0001) on Fd-3m TiW(111) [bcc (111)]", "family": "joints between two conductors", "design": {"substrate": "TiW", "film": "Pt2Te3", "fit": 1}, "method": "One abrupt interface between two stoichiometric slabs in vacuum, at 0 K, with the film strained to the substrate. Indices are on the axes of each space group's standard setting. Each crystal was relaxed beforehand in r²SCAN+rVV10 in VASP. The learned potential PET-MAD ranked its faces and endings, and with D3 chose the arrangement, and but for magnetic metals and some other magnets set the film's thinning and inner displacements and each slab's far face, which DFT holds as they are. r²SCAN+rVV10 in our DFT code (PAW, 480 eV, dipole correction) relaxed up to 6 Å on each side of the interface, and the same atoms of each slab alone, for up to three pairs of endings. The values are those of the pair with the highest work of separation less the cost of its two cuts, which is the potential's less what the bare slabs gain in DFT.", "check_against_measurements": {"summary": "The works were compared with published values for 30 pairs. The 6 pairs of solid elements, whose values rest on estimated surface energies, were 0.27 J/m² off (root mean square), but the 24 of a metal on a carbide, nitride or boride, mostly measured as liquid drops and then raised by 28% (the median by which the solid metals' calculated surface energies exceed their liquids' measured surface tensions), were 1.3 J/m² too high on average, and their differences hardly beat predicting none (1.15 against 1.26 J/m²). The work functions of 41 faces, nearly all of elements, were 0.31 eV off, and 0.11 eV too low on average. Works between other compounds, and the distance, are unchecked. About a fifth of the library was added after this comparison: most of its magnets, ordered alloys and semimetals, every crystal of over 24 atoms, and those with Pr, Nd or a noble gas.", "properties": {"work of separation": {"bar": "missed, with an error in a change of 1.18 J/m², against a bar of 0.45 and 1.44 for predicting no change", "least_change_taken_as_resolved": "1.45 J/m²"}, "contact potential": {"bar": "missed, with an error in a change of 0.41 eV, against a bar of 0.30 and 0.82 for predicting no change", "least_change_taken_as_resolved": "0.45 eV"}}}, "warnings": ["Under this face, TiW's ordered cell has planes with unlike shares of Ti and W, where a random alloy's are alike. So its bare levels and the values belong to this ordering and ending, and needn't be the alloy's.", "TiW is a small ordered cell, which stands for a crystal whose mixed atoms are usually disordered.", "Nothing tests how far the two crystals would react in time, or whether this interface could be grown. Other faces, endings or oxygen contents can give very different values."], "caution": "Some of these results are doubtful; see the notes after them.", "substrate": {"formula": "TiW", "space_group": "Fd-3m", "lattice_lengths_A": [6.341, 6.341, 6.341], "face": "(111)", "cells_in_the_ending": 1, "outer_planes_before_relaxing": "Ti, Ti at 0.9 Å, W at 1.8 Å, W at 2.7 Å", "on_the_relaxed_bare_face": "each element's outermost atom lies at a depth of 0.0 Å for Ti and 1.6 Å for W", "bare_work_function_eV": 3.47}, "film": {"formula": "Pt2Te3", "space_group": "R-3m", "lattice_lengths_A": [4.014, 4.014, 51.778], "face": "(0001)", "cells_in_the_ending": 1, "outer_planes_before_relaxing": "Te, Pt at 1.4 Å, Te at 2.7 Å", "on_the_relaxed_bare_face": "each element's outermost atom lies at a depth of 0.0 Å for Te and 1.5 Å for Pt", "note": "The lattice lengths are the unstrained crystal's, and the bare levels the strained film's.", "bare_work_function_eV": 4.59}, "fit": "4 cells of Pt₂Te₃(0001) on 3 of TiW(111), with [11-20] along [1-21], in 52.2 Å² and 88 atoms; the film is strained by −3.2% and −3.2% in the plane and +5.3% along its normal", "values": {"work_of_separation_J_per_m2": 2.57, "shortest_distance_across_A": 2.74, "contact_potential_eV": 1.13}, "standard_errors": {}, "definitions": {"work_of_separation_J_per_m2": "The energy to part the interface into two relaxed slabs, with the film still strained.", "shortest_distance_across_A": "The shortest distance between an atom of the substrate and one of the film.", "contact_potential_eV": "The film's work function less the substrate's, on the bare faces that join."}, "search": ["the learned potential PET-MAD, with D3's dispersion, relaxed 30 placings of 3 pairs of endings, and has a work of separation of 2.88 J/m² for this one", "TiW ends, before relaxing and in one cell of its face, in Ti, Ti at 0.9 Å, W at 1.8 Å, W at 2.7 Å", "Pt₂Te₃ ends, before relaxing and in one cell of its face, in Te, Pt at 1.4 Å, Te at 2.7 Å", "TiW's indices are on its ordered cell's axes, and its (111) is the (111) face of its parent bcc"], "other_endings": ["in the same DFT with TiW ending in Ti, W at 0.9 Å, W at 1.8 Å, Ti at 2.7 Å, which ranks 0.55 J/m² behind: contact potential +1.33 eV and work of separation 1.97 J/m², with a bare work function of 3.26 eV for TiW and Te–Ti nearest across (its joined cell's furthest atom, of Ti, moved 0.58 Å)", "in the same DFT with TiW ending in W, W at 0.9 Å, Ti at 1.8 Å, Ti at 2.7 Å, which ranks 0.93 J/m² behind: contact potential +0.14 eV and work of separation 1.83 J/m², with a bare work function of 4.46 eV for TiW and Te–W nearest across (its joined cell's furthest atom, of W, moved 0.44 Å)"], "bonding": "shortest distance across 2.74 Å (Te–W, the film's atom first); contacts within 1.17 times their covalent radii and 0.7 Å of both atoms' shortest: Te–W 5.7 per nm² at 2.74–2.87 Å, Te–Ti 34.5 per nm² at 2.76–2.97 Å, Pt–Ti 1.9 per nm² at 2.95 Å", "structure": {"cell_A": [[0.0, 7.766, 0.0], [-6.726, -3.883, 0.0], [0.0, 0.0, 44.8]], "symbols": "W W Ti Ti W W Ti Ti W W Ti Ti W W Ti Ti W W Ti Ti W W Ti Ti W W Ti Ti W W Ti Ti W W Ti Ti W W Ti Ti W W Ti Ti W W Ti Ti Te Pt Te Te Pt Pt Te Te Pt Te Te Pt Te Te Pt Pt Te Te Pt Te Te Pt Te Te Pt Pt Te Te Pt Te Te Pt Te Te Pt Pt Te Te Pt Te", "substrate_atoms": 48, "positions_from_the_learned_potential_A": [[-4.48, -0.01, 7.17], [-2.24, 1.29, 7.88], [-4.48, 2.59, 8.57], [-4.48, -0.0, 9.64], [-2.24, 1.29, 10.53], [-4.49, 2.59, 11.44], [-4.48, 0.0, 12.35], [-2.24, 1.29, 13.26], [-4.48, 2.59, 14.18], [-4.48, 0.0, 15.09], [-2.24, 1.32, 15.98], [-4.48, 2.6, 16.96], [-4.48, 0.0, 17.85], [-2.23, 1.35, 18.69], [-4.46, 2.6, 19.76], [-4.21, -0.13, 20.61], [-6.73, 3.88, 7.17], [-4.48, 5.17, 7.88], [-6.72, -1.3, 8.57], [-0.0, 7.76, 9.64], [-4.48, 5.18, 10.53], [-0.0, 2.59, 11.44], [0.0, 0.0, 12.35], [-4.48, 5.18, 13.26], [-6.73, -1.29, 14.18], [0.0, 0.0, 15.09], [-4.5, -2.59, 15.98], [-0.0, 2.59, 16.98], [-0.01, -0.01, 17.85], [-4.53, -2.61, 18.7], [-6.71, -1.29, 19.83], [-0.34, 7.53, 20.65], [-2.24, 3.88, 7.17], [-6.72, 1.29, 7.88], [-2.24, 6.47, 8.57], [-2.24, 3.88, 9.64], [-0.0, 5.18, 10.53], [-2.24, -1.29, 11.44], [-2.24, 3.88, 12.35], [-6.73, 1.29, 13.26], [-2.24, 6.47, 14.18], [-2.24, 3.88, 15.09], [-6.71, 1.28, 16.0], [-2.24, -1.29, 16.82], [-2.23, 3.91, 17.86], [-6.69, 1.27, 18.75], [-2.27, -1.29, 19.31], [-2.21, 4.29, 20.71], [-5.73, 0.95, 37.63], [-4.61, -0.99, 36.16], [-0.12, 2.89, 34.71], [-5.73, 0.95, 31.91], [-4.61, -0.99, 30.62], [-3.49, 0.95, 29.1], [-5.73, 0.95, 27.8], [-5.16, -1.2, 24.68], [-0.84, 3.19, 23.41], [-6.28, 1.07, 21.6], [-5.73, -2.94, 37.63], [-4.61, 2.89, 36.16], [-0.12, 6.77, 34.71], [-5.73, -2.93, 31.91], [-4.61, 2.9, 30.62], [-3.49, 4.84, 29.1], [-5.73, -2.93, 27.8], [-4.61, 2.71, 24.89], [-0.12, 6.88, 23.61], [-4.94, 4.84, 21.47], [-2.36, 2.89, 37.63], [-1.24, 0.95, 36.16], [-3.49, 0.95, 34.71], [-2.36, 2.9, 31.91], [-1.24, 0.95, 30.62], [-0.12, 2.9, 29.1], [-2.37, 2.89, 27.8], [-1.29, 1.07, 25.01], [-3.66, 0.66, 23.55], [-2.25, 1.82, 21.46], [-2.36, -0.99, 37.63], [-1.24, 4.83, 36.16], [-3.49, 4.83, 34.71], [-2.36, -0.99, 31.91], [-1.24, 4.84, 30.62], [-0.12, 6.78, 29.1], [-2.37, -0.99, 27.8], [-1.25, 4.93, 25.35], [-3.33, 4.63, 23.75], [-2.33, -1.22, 22.33]], "relaxed_positions_A": [[-4.48, -0.01, 7.17], [-2.24, 1.29, 7.88], [-4.48, 2.59, 8.57], [-4.48, -0.0, 9.64], [-2.24, 1.29, 10.53], [-4.49, 2.59, 11.44], [-4.48, 0.0, 12.35], [-2.24, 1.29, 13.26], [-4.48, 2.59, 14.18], [-4.48, 0.0, 15.09], [-2.24, 1.33, 16.0], [-4.49, 2.58, 16.93], [-4.5, -0.02, 17.86], [-2.25, 1.29, 18.64], [-4.5, 2.6, 19.77], [-3.96, -0.31, 20.69], [-6.73, 3.88, 7.17], [-4.48, 5.17, 7.88], [-6.72, -1.3, 8.57], [0.0, 7.76, 9.64], [-4.48, 5.18, 10.53], [-0.0, 2.59, 11.44], [0.0, 0.0, 12.35], [-4.48, 5.18, 13.26], [-6.73, -1.29, 14.18], [0.0, 0.0, 15.09], [-4.51, -2.61, 16.02], [-0.01, 2.58, 16.93], [-0.0, -0.03, 17.86], [-4.58, -2.65, 18.75], [-6.73, -1.31, 19.79], [-0.59, 7.4, 20.74], [-2.24, 3.88, 7.17], [-6.72, 1.29, 7.88], [-2.24, 6.47, 8.57], [-2.24, 3.88, 9.64], [-0.0, 5.18, 10.53], [-2.24, -1.29, 11.44], [-2.24, 3.88, 12.35], [-6.73, 1.29, 13.26], [-2.24, 6.47, 14.18], [-2.24, 3.88, 15.09], [-6.7, 1.27, 16.03], [-2.24, -1.28, 16.72], [-2.25, 3.85, 17.87], [-6.66, 1.22, 18.77], [-2.26, -1.39, 19.08], [-2.28, 4.66, 21.03], [-5.59, 1.04, 38.24], [-4.47, -0.9, 36.76], [0.01, 2.98, 35.31], [-5.59, 1.04, 32.52], [-4.47, -0.9, 31.22], [-3.35, 1.04, 29.7], [-5.59, 1.04, 28.41], [-4.7, -0.89, 25.63], [-1.71, 3.1, 23.47], [-6.22, 1.0, 21.57], [-5.59, -2.85, 38.24], [-4.47, 2.98, 36.76], [0.01, 6.86, 35.31], [-5.59, -2.84, 32.52], [-4.47, 2.99, 31.22], [-3.35, 4.93, 29.7], [-5.59, -2.84, 28.41], [-4.57, 2.98, 25.65], [-0.04, 6.89, 24.28], [-5.05, 4.86, 21.57], [-2.23, 2.98, 38.24], [-1.11, 1.04, 36.76], [-3.35, 1.04, 35.31], [-2.23, 2.99, 32.52], [-1.11, 1.04, 31.22], [0.01, 2.99, 29.7], [-2.23, 2.98, 28.41], [-0.78, 1.39, 25.26], [-3.37, 1.04, 24.48], [-2.28, 1.88, 21.31], [-2.23, -0.9, 38.24], [-1.11, 4.92, 36.76], [-3.35, 4.92, 35.31], [-2.23, -0.9, 32.52], [-1.11, 4.93, 31.22], [0.01, 6.87, 29.7], [-2.23, -0.9, 28.41], [-0.97, 4.71, 25.38], [-3.47, 4.94, 24.36], [-2.36, -0.92, 22.99]], "largest_force_eV_per_A": 0.047}, "notes_on_the_results": {"warnings": ["The joined cell has rearranged, moving an atom of Pt in Pt₂Te₃ by 1.9 Å, and another search could end elsewhere.", "The crystals have begun to react or mix, and the values include that. These atoms have lost at least half of their shortest bonds to their own crystal, and are bonded to the other: 1 Te of Pt₂Te₃ (from Pt to Ti) and 1 Te of Pt₂Te₃ (from Pt to W)."]}, "run_times": ["structure search with the learned potential PET-MAD and D3 (88 atoms): 124 s on 16 vCPUs (AMD EPYC).", "r²SCAN+rVV10 relaxation of a slab in our DFT code, 7 runs (40 to 88 atoms): 103 to 850 s each on 16 vCPUs (Intel Xeon).", "r²SCAN+rVV10 single point of a slab in our DFT code, 7 runs (40 to 88 atoms): 67 to 481 s each on 16 vCPUs (Intel Xeon)."]}